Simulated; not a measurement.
{"formula": "Zn2Fe(PO4)2", "space_group": "P-1", "property": "effective masses", "method": {"name": "r²SCAN+U without spin–orbit coupling or phonons, as the bare bands' conductivity masses, averaged over each edge's carriers at 300 K", "program": "The DFT code and BoltzTraP2 26.3.1"}, "notes": ["A carrier's mass is the harmonic mean over directions.", "The distance to the next band is the least at one k-point, among the states within 0.1 eV of the edge.", "A density-of-states mass is that of one band with both spins which would hold as many carriers.", "The moments are held in their order, which a real crystal may have lost at 300 K. Another order, even of nearly the same energy, can halve or double a heavy mass.", "Values are capped at 50 mₑ. A heavier mass is only rough, and the interpolation's noise can make it far too light.", "These masses can depend strongly on the U, and with the same U two codes differed by a quarter in one of our tests. Real carriers in such a crystal may hop as small polarons, which are left out.", "Coordinates of k are in the reciprocal axes of the conventional cell.", "The remaining notes are on the crystal's structure and ground state.", "The crystal's structure is within 0.1 Å of space group P-3.", "In our tests on oxides, the gap in r²SCAN with a U missed measured ones by 0.5 eV on average, and was about as often too wide as too narrow.", "r²SCAN+U can choose the wrong magnetic order, or give one to a crystal that really has none.", "With a U, an order of the d orbitals can distort a crystal far more than it really does."], "caution": "Some of these results are doubtful; see the notes after them.", "structure": {"cell": {"a": 5.003, "b": 5.038, "c": 7.174, "alpha": 89.74, "beta": 89.59, "gamma": 60.46}, "sites": [["Zn", "2i", 0.3335, 0.3309, 0.7214], ["Fe", "1a", 0, 0, 0], ["P", "2i", 0.333, 0.3332, 0.2501], ["O", "2i", 0.0462, 0.3256, 0.1752], ["O", "2i", 0.327, 0.6257, 0.1753], ["O", "2i", 0.3335, 0.33, 0.459], ["O", "2i", 0.3732, 0.9501, 0.8259]], "relaxed_in": "r²SCAN+U (U = 2.5 eV on Fe)", "starting_structure": "a calculated one, made by putting other elements into a structure from the Materials Project or the Crystallography Open Database and relaxing it with the learned potential PET-OMat"}, "values": {"electron_mass_mₑ": 0.44, "electron_masses_by_direction_mₑ": {"at 9° from [1−10]": 0.42, "at 8° from [110]": 0.43, "at 2° from c": 0.47}, "electron_density_of_states_mass_mₑ": 0.27, "effective_density_of_conduction_states_at_300_K_per_cm3": 3.6e+18, "conduction_bottom_at": "Γ", "distance_to_the_next_conduction_band_of_its_spin_eV": 2.11, "distance_to_the_conduction_bottom_of_the_other_spin_eV": 0.16, "hole_mass_mₑ": 33, "hole_masses_by_direction_mₑ": {"at 25° from the normal to the bc plane": 18, "at 12° from [011]": 34, "at 9° from [11−1]": "over 50"}, "hole_density_of_states_mass_mₑ": 15, "effective_density_of_valence_states_at_300_K_per_cm3": 1.5e+21, "valence_top_at": "zone-boundary point k = (0.5, 0.5, 0)", "distance_to_the_next_valence_band_of_its_spin_eV": 1.68, "distance_to_the_valence_top_of_the_other_spin_eV": 1.25}, "ground_state": {"method": "r²SCAN+U", "program": "dft", "energy_above_hull_meV_per_atom": 5, "magnetic_order": "ferromagnetic", "kind_of_order_is_decided_in_this_method": false}, "notes_on_the_results": {"notes": ["Holes, whose edge lies at the zone-boundary point k = (0.5, 0.5, 0): 17.8 mₑ at 25° from the normal to the bc plane, 33.6 at 12° from [011] and 180 at 9° from [11−1], with a harmonic mean of 32.8. Their density-of-states mass, that of one band with both spins which would hold as many carriers as all their valleys do, is 15.1 mₑ. At the edge's own wavevector, the next band of its spin lies 1.78 eV lower. Among the states within 0.1 eV of the edge, that vertical distance falls to about 1.68 eV. The other spin's edge lies about 1.25 eV lower.", "HSE06 puts the valence top at zone-boundary point k = (0, 0, 0.5), so the holes' masses may differ from these.", "The remaining notes are on the crystal's structure and ground state.", "The crystal's relaxation began in space group P-3 with 13 atoms in the primitive cell, and didn't keep that symmetry.", "The magnetic order is undecided, since the lowest states are too close to rank with confidence.", "The gap depends on the order: in r²SCAN+U and on the same k-points, another state, with opposed spins and no net moment, has a gap that is 0.10 eV wider."], "on_the_method": {"known_error": "We have no test on magnets or on bands as narrow as its holes', whose masses depend strongly on the functional and the U, and whose real carriers often hop as small polarons."}}, "run_times": {"this_property": ["r²SCAN+U single point with band energies, 5 runs (13 atoms, 320 k-points, spin-polarised): from 25 s (bands at 162 k-points) to 32 s (bands at 320 k-points) on 16 vCPUs (AMD EPYC), summing to 2.3 min.", "BoltzTraP2, band interpolation and Boltzmann transport (13 atoms, 3 bands, 500 irreducible k-points): 14 s on 4 vCPUs (AMD EPYC).", "Together these used 38 vCPU-minutes."]}}